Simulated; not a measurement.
{"formula": "KAuSe5", "space_group": "Ibam", "property": "band gap", "method": {"name": "HSE06, without phonons or spin–orbit coupling, but for the values that name the coupling", "program": "dft", "known_error": "In our tests on 150 semiconductors to which it gave 1 to 4 eV, HSE06 missed the measured gap by 0.3 eV on average, and was up to about 1 eV too narrow in ionic ones."}, "notes": ["The change that spin–orbit coupling makes to the gap is from HSE06 made self-consistent with it."], "structure": {"cell": {"a": 8.509, "b": 11.302, "c": 16.48}, "sites": [["K", "4a", 0, 0, 0.25], ["K", "4d", 0.5, 0, 0], ["Au", "8g", 0, 0.3701, 0.25], ["Se", "8j", 0.0606, 0.1502, 0], ["Se", "16k", 0.2114, 0.3715, 0.1507], ["Se", "16k", 0.2262, 0.1693, 0.1138]], "relaxed_in": "r²SCAN+rVV10", "starting_structure": "a measured one from the Crystallography Open Database"}, "values": {"band_gap_eV": 1.78, "gap_type": "direct", "valence_top_at": "Γ", "conduction_bottom_at": "Γ", "least_direct_gap_eV": 1.78, "band_gap_with_spin_orbit_eV": 1.75, "least_direct_gap_with_spin_orbit_eV": 1.75}, "ground_state": {"method": "r²SCAN+rVV10", "program": "dft", "energy_above_hull_meV_per_atom": 17, "band_gap_eV": 1.24, "band_gap_with_spin_orbit_eV": 1.22, "magnetic_order": "none"}, "run_times": {"this_property": ["HSE06 single point with band energies (28 atoms, 16 k-points, bands at 3 k-points): 44 s on 32 vCPUs (AMD EPYC).", "HSE06 single point (28 atoms, 9 k-points): 19 s on 32 vCPUs (AMD EPYC).", "HSE06+SOC single point (28 atoms, 9 k-points): 2.4 min on 32 vCPUs (AMD EPYC).", "Together these used 1.8 vCPU-hours."]}}